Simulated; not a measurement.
{"subject": "A step of wet etching: the Si–Cl bond of Si(SiH₃)₃–Cl, attacked in water by water, with 4 further water molecules", "context": "The cluster is a free molecule that stands for one site of silicon after a halogen's etch, with no lattice to hold it. The etchant is met in rinses and every aqueous bath. Clusters and etchants are crossed systematically, so this needn't be a workable etch, and one step's rate isn't a film's etch rate.", "cluster_smiles": "[SiH3][Si:1]([SiH3])([SiH3])[Cl:2]", "etchant_smiles": "[OH2:3]", "numbered_atoms": "1 is the centre, 2 leaves it, and 3 or an atom like it attacks. Protons on N, O, S and halogens are free to move, so the names are of the starting forms.", "total_charge": 0, "method": {"search": "A learned potential (OrbMol-v2), with a correction for the solvent that we fitted to DFT, searched at random for the complexes, intermediates and saddles, with protons passing directly or by way of the other molecules. It kept only paths on which the named etchant breaks the named bond, though a water may bind the centre too, and which leave the cluster's other bonds whole. So an attack by another of the molecules, on another bond or on a capping group may be faster. Most of that search ran on a quicker network that we taught to copy the potential, which then refined the lowest. All structures are closed shells, so no path by way of radicals, or of the solid's own electrons and holes, was searched.", "structures_and_vibrations": "B3LYP-D4 in PySCF, in a C-PCM continuum of water with SMD's radii (but at least 2 Å for metals), then converged the lowest candidates, followed each saddle downhill to both its ends by relaxations in short steps, and gave the vibrations, by differences of its forces. Its basis is def2-SVP on H to F, and def2-TZVP on heavier atoms without the main groups' f functions, with diffuse functions on N, chalcogens and halogens. Every structure, vibration and energy here is from DFT or beyond. ", "energies": "Final energies are single points by PySCF, in the def2-TZVPD basis with density fitting, in SMD's continuum of water at 25 °C, with SMD18's radii for Br and I and at least 2 Å for each metal. Elements past Kr have def2's scalar-relativistic core potentials, and there is no other relativity, no spin–orbit coupling and no counterpoise correction. The second continuum is C-PCM, with 1.2 times the van der Waals radii (1.32 Å for H, and at least 2.4 Å for metals) and no surface tensions. The values in a vacuum are on the same structures. There most ions with two or more negative charges don't bind their last electrons, which only the basis holds in. CCSD(T) is a composite estimate of its basis limit in a vacuum, with ωB97M-V's solvation energy added: Hartree–Fock in quadruple zeta, MP2's correlation extrapolated from triple and quadruple zeta (both by PySCF), and Psi4's DLPNO-CCSD(T) less its local MP2 in triple zeta, with its normal cut-offs, but for a tight one on pairs and looser ones on triples. The bases are jun-cc-pV(n+d)Z for H, B to F and Al to Cl, cc-pwCVnZ for the d block, and aug-cc-pwCVnZ less its highest diffuse shell for the heavier p block, with core potentials from Cu on. The d block's outer cores and the heavier p block's d shells are correlated, and other cores are frozen. On 14 small reactions of ours, the local approximation was 0.014 eV (0.6% of their mean size) from canonical CCSD(T) on average, and at most 0.04 eV (3%), and bound every complex a little too weakly.", "charges_and_bond_orders": "Charges, Wiberg's bond orders (both in intrinsic atomic orbitals) and frontier levels are ωB97M-V's in SMD. Atoms are numbered by their lines in that point's own structure, and angles are in degrees.", "free_energies": "A free energy adds to each method's energy the zero-point and thermal terms of a rigid rotor and harmonic oscillator, with Grimme's free-rotor entropy for soft modes, at 1 mol/L. Each state is the lowest arrangement that was found for it, with no symmetry number or entropy of conformers, so values are for one bond. Changes of conformer and of hydrogen bonds, the moves of protons away from an intermediate's centre or within the reactants' and products' complexes, and a metal's uptake of water are all taken to be fast.", "barriers_and_rates": "The barrier is the largest rise in free energy along the path, from the separate reactants, their complex, or any intermediate that is reached before that rise's top. B3LYP-D4, with estimated thermal terms, judges which minima off the path are so reached. But where such a minimum seemed deep enough to raise the barrier, and its way in lay within about 30 kJ/mol of that top, ωB97M-V at 25 °C settles it for all methods. Every method's barrier is along the path that is lowest by ωB97M-V, which needn't be its own lowest. Rates are Eyring's, with no tunnelling or recrossing. The continuum is that of pure water at 25 °C at every temperature, which is a rough stand-in for a hot or concentrated bath, and its own entropy is counted in the energy. Bringing molecules together costs a gas's entropy here, so a barrier from the separate reactants probably grows too fast with temperature, by roughly 15 kJ/mol in 100 K, and these rates give no reliable activation energy."}, "known_errors": "These calculations missed their check against measurements, in every method. On 31 measured rates of molecules in water, ωB97M-V's barriers are 13 kJ/mol (17%) off on average, which is over a hundredfold in rate. It orders 49 of 53 clearly different pairs of molecules' rates rightly, but its differences are about as far off as the measured ones are large. Against 19 etch rates of Si, Ge and their compounds, each taken as one site's barrier, it's 27 kJ/mol (30%) off, and orders only 16 of 21 clear pairs rightly, so it doesn't predict selectivities. Its 22 activation energies are 30 kJ/mol (51%) too low on average. No molecule tested an oxidation, fluoride's attack on Si, or any bond of Si or Ge but Si–O, and nothing tested HfO₂, ZrO₂, a low-k film or any III–V compound but AlN. In our own tests, three new searches in place of the one, with an earlier and less thorough way of following them up, moved 102 barriers by 4 kJ/mol (6%) on average, 13 of them by over 10, and by at most 26. Converging and vibrating the structures again in a triple-zeta basis on every atom moved 21 smaller cases' barriers by 1.2 kJ/mol (1.4%) on average, and by at most 4. The forces leave out the grid's response. Adding it, on a finer grid, moved 34 structures' free energies by 0.3 kJ/mol on average (0.4% of a typical barrier), and by at most 3.", "separate_reactants": {"about": "The zero of every level is the cluster alone at 1 mol/L, and the etchant together with its waters at 11.1 mol/L, which is pure water's 55.3 shared among such clusters, each in the continuum.", "cluster": {"centre": "Si2", "centre's_charge": 0.22, "centre's_neighbours": [{"atoms": "Si2–Cl5", "group": "Cl, which leaves", "length_ang": 2.128, "bond_order": 0.82, "charge": -0.38, "hydrogen_bonds_accepted": 0}, {"atoms": "Si2–Si1", "group": "SiH₃", "length_ang": 2.348, "bond_order": 0.97, "charge": 0.42, "angle_from_the_leaving_atom": 107}, {"atoms": "Si2–Si3", "group": "SiH₃", "length_ang": 2.348, "bond_order": 0.97, "charge": 0.41, "angle_from_the_leaving_atom": 106}, {"atoms": "Si2–Si4", "group": "SiH₃", "length_ang": 2.348, "bond_order": 0.97, "charge": 0.42, "angle_from_the_leaving_atom": 107}], "highest_filled_eV": -9.617, "lowest_empty_eV": 0.582}, "etchant_with_its_waters": {"molecules": "5 H₂O", "highest_filled_eV": -11.423, "imaginary_modes_counted_as_real_per_cm": ["6i"]}}, "mechanism": "associative: the centre takes a new group, and the bond breaks afterwards", "lowest_path_found": [{"point": "the reactants' complex", "molecules": "Si₄H₉Cl + 5 H₂O", "free_energy_at_25_C_kJ_per_mol": {"ωB97M-V": 24.4, "PBE0-D3(BJ)": 29.9, "r²SCAN-D4": 27.4, "LC-ωPBE-D3(BJ)": 27.2, "ωB97M-V in C-PCM": 27.5}, "energy_without_thermal_terms_by_ωB97M-V_kJ_per_mol": -31.8, "centre": "Si2", "centre's_charge": 0.23, "centre's_neighbours": [{"atoms": "Si2–Cl5", "group": "Cl, which leaves", "length_ang": 2.174, "bond_order": 0.74, "charge": -0.42, "hydrogen_bonds_accepted": 0}, {"atoms": "Si2–Si1", "group": "SiH₃", "length_ang": 2.347, "bond_order": 0.97, "charge": 0.42, "angle_from_the_leaving_atom": 100}, {"atoms": "Si2–Si3", "group": "SiH₃", "length_ang": 2.348, "bond_order": 0.97, "charge": 0.42, "angle_from_the_leaving_atom": 105}, {"atoms": "Si2–Si4", "group": "SiH₃", "length_ang": 2.347, "bond_order": 0.97, "charge": 0.42, "angle_from_the_leaving_atom": 100}]}, {"point": "saddle 1", "what": "Between the two ends of its descents, Si2–O6 forms.", "unstable_mode_per_cm": "40i", "that_mode_mostly_changes": ["Si2–O6"], "free_energy_at_25_C_kJ_per_mol": {"ωB97M-V": 27.8, "PBE0-D3(BJ)": 33.7, "r²SCAN-D4": 31.9, "LC-ωPBE-D3(BJ)": 31.6, "ωB97M-V in C-PCM": 35.0}, "energy_without_thermal_terms_by_ωB97M-V_kJ_per_mol": -30.4, "centre": "Si2", "centre's_charge": 0.28, "centre's_neighbours": [{"atoms": "Si2–Cl5", "group": "Cl, which leaves", "length_ang": 2.321, "bond_order": 0.55, "charge": -0.54, "hydrogen_bonds_accepted": 0}, {"atoms": "Si2–Si1", "group": "SiH₃", "length_ang": 2.341, "bond_order": 0.98, "charge": 0.42, "angle_from_the_leaving_atom": 90}, {"atoms": "Si2–Si3", "group": "SiH₃", "length_ang": 2.341, "bond_order": 0.98, "charge": 0.42, "angle_from_the_leaving_atom": 91}, {"atoms": "Si2–Si4", "group": "SiH₃", "length_ang": 2.344, "bond_order": 0.97, "charge": 0.42, "angle_from_the_leaving_atom": 96}, {"atoms": "Si2–O6", "group": "OH₂", "length_ang": 2.187, "bond_order": 0.25, "charge": -0.72, "hydrogen_bonds_accepted": 1, "angle_from_the_leaving_atom": 178}]}, {"point": "intermediate 1", "what": "an adduct", "molecules": "Si₄H₁₁OCl + 4 H₂O", "free_energy_at_25_C_kJ_per_mol": {"ωB97M-V": 21.5, "PBE0-D3(BJ)": 26.2, "r²SCAN-D4": 24.2, "LC-ωPBE-D3(BJ)": 26.1, "ωB97M-V in C-PCM": 22.7}, "energy_without_thermal_terms_by_ωB97M-V_kJ_per_mol": -40.2, "centre": "Si2", "centre's_charge": 0.35, "centre's_neighbours": [{"atoms": "Si2–Cl5", "group": "Cl, which leaves", "length_ang": 2.63, "bond_order": 0.29, "charge": -0.68, "hydrogen_bonds_accepted": 0}, {"atoms": "Si2–Si1", "group": "SiH₃", "length_ang": 2.337, "bond_order": 0.98, "charge": 0.42, "angle_from_the_leaving_atom": 82}, {"atoms": "Si2–Si3", "group": "SiH₃", "length_ang": 2.337, "bond_order": 0.98, "charge": 0.42, "angle_from_the_leaving_atom": 82}, {"atoms": "Si2–Si4", "group": "SiH₃", "length_ang": 2.339, "bond_order": 0.97, "charge": 0.41, "angle_from_the_leaving_atom": 81}, {"atoms": "Si2–O9", "group": "OH₂", "length_ang": 1.864, "bond_order": 0.46, "charge": -0.73, "hydrogen_bonds_accepted": 0, "angle_from_the_leaving_atom": 178}]}, {"point": "saddle 2", "what": "Between the two ends of its descents, Si2–Cl5 breaks and H24 moves from O8 to O6.", "unstable_mode_per_cm": "555i", "that_mode_mostly_changes": ["O6–H24", "O8–H24"], "free_energy_at_25_C_kJ_per_mol": {"ωB97M-V": 22.3, "PBE0-D3(BJ)": 25.3, "r²SCAN-D4": 20.8, "LC-ωPBE-D3(BJ)": 24.3, "ωB97M-V in C-PCM": 26.7}, "energy_without_thermal_terms_by_ωB97M-V_kJ_per_mol": -32.5, "centre": "Si2", "centre's_charge": 0.39, "centre's_neighbours": [{"atoms": "Si2–Cl5", "group": "Cl, which leaves", "length_ang": 2.768, "bond_order": 0.22, "charge": -0.72, "hydrogen_bonds_accepted": 0}, {"atoms": "Si2–Si1", "group": "SiH₃", "length_ang": 2.336, "bond_order": 0.98, "charge": 0.41, "angle_from_the_leaving_atom": 79}, {"atoms": "Si2–Si3", "group": "SiH₃", "length_ang": 2.341, "bond_order": 0.97, "charge": 0.39, "angle_from_the_leaving_atom": 79}, {"atoms": "Si2–Si4", "group": "SiH₃", "length_ang": 2.338, "bond_order": 0.98, "charge": 0.41, "angle_from_the_leaving_atom": 79}, {"atoms": "Si2–O8", "group": "OH₂", "length_ang": 1.799, "bond_order": 0.53, "charge": -0.78, "hydrogen_bonds_accepted": 0, "angle_from_the_leaving_atom": 178}], "other_changing_bonds": [{"atoms": "O6–H24", "length_ang": 1.239, "bond_order": 0.39}, {"atoms": "O8–H24", "length_ang": 1.181, "bond_order": 0.45}]}, {"point": "the products' complex", "molecules": "Si₄H₁₀O + Cl⁻ + H₃O⁺ + 3 H₂O", "free_energy_at_25_C_kJ_per_mol": {"ωB97M-V": 10.4, "PBE0-D3(BJ)": 2.5, "r²SCAN-D4": -3.8, "LC-ωPBE-D3(BJ)": 10.6, "ωB97M-V in C-PCM": 16.3}, "energy_without_thermal_terms_by_ωB97M-V_kJ_per_mol": -51.3, "centre": "Si2", "centre's_charge": 0.48, "centre's_neighbours": [{"atoms": "Si2–Cl5", "group": "Cl, which leaves", "length_ang": 4.127, "bond_order": 0, "charge": -0.73, "hydrogen_bonds_accepted": 3}, {"atoms": "Si2–Si1", "group": "SiH₃", "length_ang": 2.353, "bond_order": 0.96, "charge": 0.37}, {"atoms": "Si2–Si3", "group": "SiH₃", "length_ang": 2.355, "bond_order": 0.96, "charge": 0.35}, {"atoms": "Si2–Si4", "group": "SiH₃", "length_ang": 2.347, "bond_order": 0.98, "charge": 0.39}, {"atoms": "Si2–O8", "group": "OH", "length_ang": 1.686, "bond_order": 0.72, "charge": -0.86, "hydrogen_bonds_accepted": 1}], "imaginary_modes_counted_as_real_per_cm": ["18i"]}], "barrier": {"at_25_C_kJ_per_mol": {"ωB97M-V": 27.8, "PBE0-D3(BJ)": 33.7, "r²SCAN-D4": 31.9, "LC-ωPBE-D3(BJ)": 31.6, "ωB97M-V in C-PCM": 35.0}, "range_over_the_methods_kJ_per_mol": 7.2, "that_range_as_percent_of_ωB97M-V's_barrier": 26, "by_ωB97M-V_it_runs": "from the separate reactants to saddle 1", "its_parts_by_ωB97M-V_kJ_per_mol": {"energy_in_a_vacuum": -4.6, "the_continuum": -25.8, "zero_point_energy": 8.5, "thermal_enthalpy": 0.7, "minus_T_times_entropy": 49.1}, "the_same_rise_by_the_structures'_B3LYP-D4_kJ_per_mol": 40.6}, "rates": [{"celsius": 25, "barrier_by_ωB97M-V_kJ_per_mol": 27.8, "log10_of_the_rate_per_second_in_pure_water": {"ωB97M-V": 7.9, "PBE0-D3(BJ)": 6.9, "r²SCAN-D4": 7.2, "LC-ωPBE-D3(BJ)": 7.3, "ωB97M-V in C-PCM": 6.7}}, {"celsius": 80, "barrier_by_ωB97M-V_kJ_per_mol": 37.4, "log10_of_the_rate_per_second_in_pure_water": {"ωB97M-V": 7.3, "PBE0-D3(BJ)": 6.5, "r²SCAN-D4": 6.7, "LC-ωPBE-D3(BJ)": 6.8, "ωB97M-V in C-PCM": 6.3}}, {"celsius": 160, "barrier_by_ωB97M-V_kJ_per_mol": 51.2, "log10_of_the_rate_per_second_in_pure_water": {"ωB97M-V": 6.8, "PBE0-D3(BJ)": 6.1, "r²SCAN-D4": 6.3, "LC-ωPBE-D3(BJ)": 6.3, "ωB97M-V in C-PCM": 5.9}}], "net_reaction": {"about": "That bond's reaction with the neutral reagent, between separate molecules in the continuum with no explicit water, each at 1 mol/L but for water, which is pure. Against eight measured equilibria, ωB97M-V's net reactions are 28 kJ/mol (109%) too favourable for the four in which HF replaces a borate's OH, and 6 (47%) off on average for the rest.", "smiles": "O + [SiH3][Si]([SiH3])([SiH3])Cl >> Cl + O[Si]([SiH3])([SiH3])[SiH3]", "free_energy_at_25_C_kJ_per_mol": {"ωB97M-V": 22.1, "PBE0-D3(BJ)": 27.0, "r²SCAN-D4": 20.6, "LC-ωPBE-D3(BJ)": 23.1, "CCSD(T)": 24.1, "ωB97M-V in C-PCM": 15.8}, "energy_without_thermal_terms_by_ωB97M-V_kJ_per_mol": 36.6}, "other_saddles_or_held_points": {"about": "These are the structures' own B3LYP-D4 energies, with no thermal terms, above the reactants' complex. None is on the paths above.", "list": [{"between": ["the reactants' complex", "the products' complex"], "is_a_saddle": true, "energy_kJ_per_mol": 20.1, "changing_bonds_ang": ["Si–Cl 2.67", "Si–O 1.84", "O–H 1.54", "O–H 1.23", "O–H 1.18", "O–H 1.03"]}]}, "starts_in_the_search": 11341, "series": ["Si–Cl, with H or SiH₃ on the centre, in which what changes is the number of SiH₃ groups on the centre", "Si(SiH₃)₃–Cl with each etchant"], "structures_ang": {"the separate cluster": ["Si 0.657 1.879 1.065", "Si -0.379 0.236 -0.254", "Si 1.070 -0.647 -1.876", "Si -1.388 -1.443 1.040", "Cl -1.948 1.209 -1.313", "H -0.328 2.460 2.014", "H 1.196 2.957 0.197", "H 1.770 1.257 1.828", "H 1.616 0.451 -2.715", "H 2.188 -1.349 -1.195", "H 0.336 -1.608 -2.739", "H -2.103 -2.399 0.157", "H -0.334 -2.166 1.799", "H -2.352 -0.836 1.992"], "the reactants' complex": ["Si 0.042 1.751 -1.160", "Si -1.978 1.216 -0.092", "Si -1.973 1.460 2.243", "Si -3.202 -0.608 -0.918", "Cl -3.212 2.852 -0.818", "O 2.924 -1.344 -1.932", "O -0.409 -0.880 0.857", "O 1.805 -0.122 2.186", "O 0.265 -1.845 -1.605", "O 3.847 -0.251 0.392", "H 0.309 3.194 -0.916", "H -0.112 1.548 -2.625", "H 1.198 0.964 -0.676", "H -2.499 0.236 2.900", "H -0.594 1.716 2.733", "H -2.831 2.610 2.636", "H -2.786 -1.907 -0.338", "H -3.063 -0.666 -2.397", "H -4.635 -0.378 -0.594", "H 1.955 -1.531 -1.841", "H 2.988 -0.699 -2.653", "H -0.863 -1.533 1.411", "H 0.409 -0.618 1.363", "H 2.565 -0.150 1.548", "H 1.695 0.814 2.412", "H 0.031 -2.783 -1.664", "H 0.020 -1.572 -0.686", "H 4.575 -0.817 0.688", "H 3.528 -0.657 -0.455"], "saddle 1": ["Si 0.306 1.995 -2.138", "Si -0.846 1.498 -0.161", "Si 0.241 1.754 1.897", "Si -2.950 0.469 -0.244", "Cl -1.629 3.680 -0.047", "O -0.037 -0.530 -0.296", "O -0.361 -2.140 1.780", "O -0.625 -1.787 -2.591", "O 2.753 -0.724 -0.030", "O 2.337 -2.320 2.184", "H -0.664 2.451 -3.169", "H 1.259 3.104 -1.873", "H 1.069 0.845 -2.691", "H -0.757 2.146 2.927", "H 1.239 2.850 1.776", "H 0.942 0.532 2.365", "H -3.065 -0.528 0.855", "H -3.095 -0.263 -1.533", "H -4.069 1.437 -0.125", "H 2.588 -1.719 1.440", "H -0.227 -1.161 0.462", "H 0.595 -2.282 2.004", "H -0.708 -3.018 1.559", "H -1.514 -1.515 -2.872", "H -0.247 -1.018 -1.140", "H 3.100 0.158 0.176", "H 1.795 -0.583 -0.204", "H -0.039 -1.475 -3.299", "H 2.609 -1.853 2.988"], "intermediate 1": ["Si -3.052 0.033 1.404", "Si -1.548 0.768 -0.227", "Si -1.512 3.047 -0.743", "Si -0.927 -0.737 -1.906", "Cl -3.747 0.861 -1.666", "O 2.097 1.522 -0.400", "O 2.132 -2.771 0.150", "O 3.790 -0.581 -0.317", "O -0.007 0.743 0.823", "O 0.606 -1.461 2.008", "H -2.355 -0.257 2.692", "H -3.729 -1.215 0.972", "H -4.077 1.073 1.675", "H -2.727 3.721 -0.218", "H -1.443 3.255 -2.212", "H -0.327 3.721 -0.137", "H -0.938 -0.082 -3.240", "H 0.453 -1.259 -1.679", "H -1.843 -1.907 -1.940", "H 2.527 2.285 0.016", "H 3.250 -1.385 -0.137", "H 1.630 -2.966 -0.659", "H 2.553 -3.609 0.398", "H 4.416 -0.530 0.422", "H 2.760 0.780 -0.357", "H 0.853 1.077 0.370", "H 0.222 -0.129 1.304", "H 1.117 -2.011 1.365", "H -0.177 -1.985 2.237"], "saddle 2": ["Si -0.476 0.376 2.932", "Si 0.484 -0.679 1.082", "Si -0.982 -1.807 -0.353", "Si 2.570 -1.685 1.397", "Cl -0.221 -2.862 2.630", "O -0.797 2.297 -0.607", "O 1.945 0.258 -2.315", "O 0.933 0.769 0.114", "O -3.186 1.308 0.135", "O -0.224 1.840 -3.176", "H -1.914 0.022 3.060", "H 0.227 0.034 4.193", "H -0.407 1.860 2.774", "H -1.119 -1.058 -1.639", "H -2.345 -1.931 0.224", "H -0.480 -3.164 -0.695", "H 2.942 -1.734 2.834", "H 2.601 -3.062 0.840", "H 3.632 -0.904 0.694", "H -0.870 1.296 -3.652", "H -0.718 2.189 -1.599", "H 1.938 -0.686 -2.543", "H 2.842 0.565 -2.523", "H 0.080 1.527 -0.190", "H -1.686 1.927 -0.346", "H -3.170 0.822 0.975", "H -3.538 0.670 -0.507", "H 1.405 0.573 -0.742", "H 0.535 1.240 -2.999"], "the products' complex": ["Si 1.763 -1.736 2.792", "Si 0.532 -1.397 0.815", "Si -1.743 -1.122 1.357", "Si 0.771 -3.231 -0.631", "Cl 0.937 2.693 1.197", "O 1.217 3.215 -1.888", "O -2.024 2.541 0.110", "O 1.140 -0.070 -0.031", "O -2.044 1.008 -2.106", "O 0.465 0.807 -2.377", "H 1.627 -0.572 3.708", "H 1.249 -2.947 3.484", "H 3.206 -1.932 2.490", "H -2.191 -2.318 2.120", "H -1.961 0.085 2.198", "H -2.579 -1.004 0.133", "H 2.201 -3.466 -0.962", "H 0.224 -4.445 0.029", "H 0.023 -2.995 -1.895", "H 0.795 1.775 -2.275", "H 1.208 3.175 -0.900", "H -2.594 2.235 0.832", "H -1.118 2.569 0.497", "H 2.135 3.416 -2.130", "H 1.120 0.816 0.428", "H -2.443 0.149 -1.897", "H -2.100 1.539 -1.264", "H 0.756 0.358 -1.515", "H -0.575 0.854 -2.317"]}, "run_times": ["search by a learned potential (OrbMol-v2) plus a model of solvation (29 atoms): 779 s on 32 vCPUs (Intel Xeon).", "convergence of saddles, with the descents to their ends, by B3LYP-D4 in C-PCM water, in PySCF, 3 runs (29 atoms): 816 to 1,130 s each on 8 vCPUs (AMD EPYC).", "relaxation of the lowest candidates by B3LYP-D4 in C-PCM water, in PySCF, 3 runs (29 atoms): 350 to 845 s each on 8 vCPUs (AMD EPYC).", "vibrations by B3LYP-D4 in C-PCM water, in PySCF, 5 runs (29 atoms): 567 to 882 s each on 32 vCPUs (AMD EPYC, Intel Xeon).", "def2-TZVPD single points in PySCF, in four functionals in SMD water, and in ωB97M-V also in C-PCM and a vacuum, 11 runs (2 to 29 atoms): 9 to 1,424 s each on 4 vCPUs (AMD EPYC, Intel Xeon).", "search by a learned potential (OrbMol-v2) plus a model of solvation, 3 runs (14 to 15 atoms): 21 to 538 s each on 16 vCPUs (AMD EPYC).", "relaxation of the lowest candidates by B3LYP-D4 in C-PCM water, in PySCF, 5 runs (2 to 15 atoms): 16 to 165 s each on 4 vCPUs (AMD EPYC).", "vibrations by B3LYP-D4 in C-PCM water, in PySCF, 2 runs (14 to 15 atoms): 125 to 177 s each on 16 vCPUs (AMD EPYC).", "vibrations by B3LYP-D4 in C-PCM water, in PySCF, 3 runs (2 to 15 atoms): 7 to 242 s each on 4 vCPUs (AMD EPYC).", "search by a learned potential (OrbMol-v2) plus a model of solvation, 2 runs (2 to 3 atoms): 9 to 10 s each on 4 vCPUs (AMD EPYC)."]}